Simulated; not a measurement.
{"formula": "Sm2CuO4", "space_group": "I4/mmm", "property": "band gap and magnetic moments under pressure", "method": {"name": "r²SCAN, from cells of slightly less and more volume with the shape and atoms relaxed, at 0 K", "program": "our DFT code", "known_error": "In our tests of r²SCAN on nine mostly stiff crystals without moments, the gap's dE/d ln V was on average 1.0 eV from the measured one and its dE/dP 7 meV per GPa, though a soft crystal's error per GPa can be many times that, and those tests say nothing of a magnet's slopes; none of those tests used our PAW files with 4f in the core."}, "notes": ["With 4f held in the core, the band edges are those of the other electrons, and the real crystal may have a 4f level between them.", "The remaining notes are on the crystal's structure and ground state.", "Sm is calculated as trivalent, with its 4f electrons held in the core, so their moment and levels are left out. Its PAW file is pslibrary's, regenerated with an added f projector that was set by agreement with VASP.", "Sm's empty 4f level may really lie below the conduction band, and narrow the gap.", "r²SCAN can choose the wrong magnetic order, or give one to a crystal that really has none."], "caution": "Some of these results are doubtful; see the notes after them.", "values": {"gap_slope_with_pressure_meV_per_GPa": 2.1, "gap_slope_with_log_volume_eV": -0.33, "least_direct_gap_slope_with_log_volume_eV": -0.38, "log_moment_slope_with_log_volume": 0.15, "hydrostatic_bulk_modulus_GPa": 153}, "structure": {"cell": {"a": 3.906, "c": 12.004}, "sites": [["Sm", "4e", 0, 0, 0.3504], ["Cu", "2a", 0, 0, 0], ["O", "4c", 0, 0.5, 0], ["O", "4d", 0, 0.5, 0.25]], "relaxed_in": "r²SCAN", "starting_structure": "a calculated one from the Materials Project"}, "ground_state": {"method": "r²SCAN", "program": "our DFT code", "energy_above_hull_meV_per_atom": 0, "band_gap_eV": 0.29, "magnetic_order_without_4f_moments": "antiferromagnetic"}, "notes_on_the_results": {"notes": ["With 1% less and more volume (steps of 0.01 in ln V), and the shape and atoms relaxed, in the same magnetic order, the pressure changes by +1.57 and −1.50 GPa, which is a bulk modulus of 153 GPa. Each 1% of volume changes a by 0.27% and c by 0.46%.", "The r²SCAN gap changes by +3 meV when squeezed and by −4 meV when stretched, so dE/d ln V is −0.33 eV and dE/dP is 2.1 meV per GPa.", "The least direct gap changes by +4 meV when squeezed and by −4 meV when stretched, so its dE/d ln V is −0.38 eV and its dE/dP is 2.5 meV per GPa.", "The integral of the spin density's size, which is 0.10 μB per atom, changes by −0.15% when squeezed and by +0.14% when stretched, so d ln m/d ln V is 0.15.", "A slope of under 1 eV in the volume is within the method's error, so even its sign is unsure.", "The remaining notes are on the crystal's structure and ground state.", "Without a U, the gap in r²SCAN of a compound with moments on an open d shell can be several times too narrow."]}, "run_times": {"this_property": ["Our DFT code, r²SCAN relaxation in a fixed cell, 6 runs (14 atoms, 200 k-points, spin-polarised): from 12 s (1 step) to 23 s (3 steps) on 16 vCPUs (AMD EPYC), summing to 95 s.", "Our DFT code, r²SCAN single point with band energies, 3 runs (14 atoms, 200 k-points, spin-polarised): from 16 s (bands at 136 k-points) to 24 s (bands at 129 k-points) on 16 vCPUs (AMD EPYC), summing to 59 s.", "Together these used 41 vCPU-minutes."]}}